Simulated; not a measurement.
{"formula": "Sc2Ni3Si", "space_group": "R-3m", "property": "plasma frequency and Fermi velocity", "method": {"name": "r²SCAN", "program": "The DFT code and BoltzTraP2 26.3.1", "known_error": "In our tests on 28 metals, its plasma frequencies missed the measured ones by 13% in the median and were mostly too high, most of all in the magnets Fe and FeSn, at 1.7 and 2.6 times the measured."}, "notes": ["BoltzTraP2 interpolated the bands from 670 irreducible k-points. The sums over the Fermi surface are at 300 K, without spin–orbit coupling. The plasma frequency is Drude's, unscreened. All electrons are taken to have one mean free path λ, which isn't calculated. Correlations that make electrons heavier are left out."], "caution": "The crystal's structure or ground state is in some doubt; see the notes after the results.", "values": {"plasma_frequency_eV": 4.5, "rms_fermi_velocity_1e5_m_per_s": 4.73, "resistivity_times_mean_free_path_1e-16_ohm_m2": 11.9, "lowest_plasma_frequency_eV": 3.67, "highest_plasma_frequency_eV": 5.82, "resistivity_times_mean_free_path_along_best_axis_1e-16_ohm_m2": 7.84, "resistivity_times_mean_free_path_along_worst_axis_1e-16_ohm_m2": 16.2}, "structure": {"cell": {"a": 4.957, "c": 11.525}, "sites": [["Sc", "6c", 0, 0, 0.3752], ["Ni", "9d", 0.5, 0, 0.5], ["Si", "3a", 0, 0, 0]], "relaxed_in": "r²SCAN", "starting_structure": "a calculated one from the Alexandria database"}, "ground_state": {"method": "r²SCAN", "program": "dft", "energy_above_hull_meV_per_atom": 23, "magnetic_order": "none"}, "notes_on_the_results": {"notes": ["The plasma frequency is 3.67 eV in the ab plane and 5.82 along c, with a root mean square of 4.50. On their own k-mesh, these sums have 0.47 states per eV and atom at the Fermi level.", "The resistivity times λ is 16.2 × 10⁻¹⁶ Ω m² in the ab plane and 7.84 along c, with a harmonic mean of 11.9.", "The remaining notes are on the crystal's structure and ground state.", "The crystal lies 23 meV per atom above another structure of this formula, one built by analogy with a form of Sc₂Fe₃Si, in space group P6_3/mmc."]}, "run_times": {"this_property": ["r²SCAN single point with band energies, 4 runs (6 atoms, 8×8×8 k-mesh): from 10 s (bands at 111 k-points) to 22 s (bands at 264 k-points) on 4 vCPUs, summing to 64 s.", "r²SCAN single point with band energies (6 atoms, 8×8×8 k-mesh, bands at 670 k-points): 9 s on 16 vCPUs (AMD EPYC).", "BoltzTraP2, band interpolation and Boltzmann transport, 3 runs (6 atoms): from 5 s (7 bands, 111 irreducible k-points) to 7 s (5 bands, 670 irreducible k-points) on 4 vCPUs (AMD EPYC), summing to 17 s.", "Together these used 7.8 vCPU-minutes."]}}